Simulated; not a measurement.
{"formula": "YRhPdSi2", "space_group": "I-4m2", "property": "electric field gradients and quadrupole couplings", "method": {"name": "r²SCAN", "program": "our DFT code", "known_error": "In our tests on 74 crystals, 83 quadrupole couplings of various elements lay typically 10% from the measured ones, and within 25% four times in five, though small ones can be far off."}, "notes": ["The gradients are for atoms at rest. Vzz is the tensor's principal value of largest size. A coupling is the size of eQVzz/h, for the isotope's tabulated quadrupole moment Q (Stone, IAEA, INDC(NDS)-0833, 2021).", "The gradient at Pd is what is left of large parts that cancel. In our repeats of gradients over 0.3 × 10²¹ V/m² that passed our other checks, our DFT code's and VASP's sizes differed by over a quarter at 3 of 36 sites of Pd and 12 of 55 of Pt."], "caution": "Some of these results are doubtful; see the notes after them.", "values": {"sites": {"Y": {"Vzz_1e21_V_per_m2": -0.55, "asymmetry": 0.0}, "Rh": {"Vzz_1e21_V_per_m2": -2.18, "asymmetry": 0.0}, "Pd": {"Vzz_1e21_V_per_m2": 1.59, "asymmetry": 0.0, "Vzz_axis": "along c", "isotope": "105Pd", "quadrupole_coupling_size_MHz": 25.4, "highest_NQR_line_MHz": 7.61}, "Si": {"Vzz_1e21_V_per_m2": -0.84, "asymmetry": 0.46}}}, "structure": {"cell": {"a": 4.062, "c": 10.013}, "sites": [["Y", "2a", 0, 0, 0], ["Rh", "2c", 0, 0.5, 0.25], ["Pd", "2d", 0, 0.5, 0.75], ["Si", "4e", 0, 0, 0.3824]], "relaxed_in": "r²SCAN", "starting_structure": "a calculated one from the Open Quantum Materials Database"}, "ground_state": {"method": "r²SCAN", "program": "our DFT code", "energy_above_hull_meV_per_atom": 36, "magnetic_order": "none"}, "notes_on_the_results": {"notes": ["By Löwdin's projections, Pd's d orbitals hold 9.23 electrons, and dxy + dx²−y² − (dxz + dyz)/2 − dz² is −0.02, with z along the axis of Vzz. These counts move charge from anions to cations, so they compare only between sites with like neighbours, and to about 0.03 electron. A positive imbalance makes Vzz more positive, but uneven p orbitals, which aren't counted, often outweigh it.", "At Y, Rh and Si, a coarser mesh of k-points may change the gradient by up to a quarter, or by 0.04 × 10²¹ V/m² where it is small."]}, "run_times": {"this_property": ["Our DFT code, r²SCAN single point with electric field gradients, 2 runs (5 atoms): 19 s (2,304 k-points) and 35 s (4,800 k-points) on 4 vCPUs (AMD EPYC).", "Our DFT code, r²SCAN single point (5 atoms, 1,125 k-points): 14 s on 4 vCPUs (AMD EPYC).", "Together these used 4.5 vCPU-minutes."]}}